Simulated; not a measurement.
{"material": "amorphous Fe₇₂Co₁₈P₁₀", "nominal_atomic_percent": {"Co": 18.0, "Fe": 72.0, "P": 10.0}, "how_its_cells_were_made": "The learned potential PET-OMat-S 1.0 cooled 4 melts of about 100 atoms (starting temperature 1600 to 1700 K) at 18 to 19 K/ps, with its pressure corrected to DFT's, to 45% of their starting temperature, and then to 300 K in a few ps. VASP, in r²SCAN at one k-point, with collinear spin from a ferromagnetic start, then relaxed each glass's atoms and volume at 0 K. So fast a quench leaves more disorder than a real glass has, and the composition may really crystallise or unmix.", "cell": "Number 2 of 4. One cell's values scatter about the glass's.", "atoms_in_the_cell": {"Co": 18, "Fe": 72, "P": 10}, "structure": {"method": "A learned potential's quench, relaxed in r²SCAN by VASP.", "cubic_cell_side_angstrom": 10.579, "positions_angstrom": {"Co": [[9.65, 4.67, 0.19], [9.49, 6.18, 3.84], [8.2, 0.17, 0.36], [1.14, 1.11, 6.11], [4.87, 5.68, 5.53], [9.13, 1.98, 3.31], [4.12, 5.17, 1.14], [6.69, 4.23, 5.56], [9.95, 8.01, 7.37], [5.58, 0.35, 7.69], [2.89, 1.12, 3.91], [5.4, 4.67, 3.31], [2.96, 7.97, 8.75], [8.19, 8.34, 4.79], [0.4, 0.68, 3.78], [6.53, 7.21, 6.36], [7.24, 5.93, 4.19], [6.88, 2.82, 3.62]], "Fe": [[5.66, 1.5, 10.4], [8.82, 9.08, 9.22], [7.98, 9.89, 6.95], [6.77, 1.03, 2.01], [9.92, 9.84, 5.27], [2.57, 10.54, 7.81], [1.76, 2.02, 2.14], [1.34, 2.01, 8.56], [6.04, 9.69, 5.57], [1.0, 2.97, 4.5], [7.78, 0.45, 4.53], [4.42, 0.05, 1.66], [2.1, 9.92, 2.34], [6.2, 3.52, 1.28], [0.01, 8.54, 3.07], [5.36, 0.96, 3.95], [4.31, 3.08, 4.68], [6.06, 6.58, 1.95], [2.99, 3.2, 0.05], [6.73, 8.83, 0.72], [7.57, 3.82, 9.78], [4.35, 2.39, 2.12], [2.73, 5.79, 9.77], [6.33, 9.4, 3.05], [4.16, 6.2, 7.69], [4.39, 9.96, 9.46], [4.02, 0.77, 5.99], [0.35, 7.56, 5.3], [2.76, 4.03, 2.92], [1.25, 6.15, 7.49], [0.53, 2.67, 0.29], [9.67, 2.89, 8.94], [8.14, 7.63, 2.48], [10.17, 0.66, 9.81], [2.61, 4.75, 5.58], [8.15, 3.57, 7.22], [4.76, 3.72, 6.94], [6.57, 1.82, 6.05], [4.16, 8.85, 6.8], [2.9, 7.13, 5.64], [4.83, 4.21, 9.43], [0.32, 6.86, 9.85], [9.37, 1.71, 6.1], [0.05, 0.45, 1.5], [8.04, 1.25, 8.53], [6.56, 5.39, 8.04], [4.71, 7.19, 10.26], [4.28, 8.19, 2.01], [3.66, 6.21, 3.29], [5.58, 7.52, 4.24], [1.85, 9.67, 5.14], [10.37, 10.44, 7.62], [8.98, 3.84, 4.78], [8.66, 2.4, 0.93], [10.14, 6.44, 1.63], [9.36, 5.4, 8.5], [1.28, 5.89, 3.46], [2.43, 0.8, 10.53], [5.96, 8.26, 8.41], [8.75, 5.98, 6.22], [10.4, 3.89, 2.51], [8.07, 4.91, 2.09], [1.89, 7.34, 1.27], [8.15, 6.8, 10.51], [4.03, 9.44, 4.15], [2.7, 4.14, 8.1], [1.46, 4.92, 1.05], [3.87, 1.9, 8.6], [1.09, 9.34, 9.61], [0.35, 3.64, 6.93], [9.8, 8.73, 0.73], [8.69, 10.04, 2.6]], "P": [[3.03, 9.06, 0.32], [6.2, 2.63, 8.31], [0.28, 5.22, 5.36], [0.84, 4.44, 9.3], [2.21, 7.98, 3.59], [6.76, 10.15, 9.39], [2.66, 2.6, 6.48], [1.49, 8.57, 7.16], [6.25, 5.5, 0.03], [8.02, 7.26, 8.06]]}}, "density": {"method": "The volume that VASP's r²SCAN gave after the learned potential's quench.", "known_error": "Against 31 measured amorphous metals it was 3% high on average, and its root-mean-square error in a change was 9%.", "g_per_cm3": 7.56}}